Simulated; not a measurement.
{"material": "Si₀.₅₆₂₅Ge₀.₄₃₇₅/Si₀.₉₃₇₅Ge₀.₀₆₂₅ on Si(001)", "family": "junctions of silicon, germanium and tin", "design": {"substrate": "Si", "face": "001", "first": "Si0.5625Ge0.4375", "second": "Si0.9375Ge0.0625"}, "junction": "Si₀.₅₆₂₅Ge₀.₄₃₇₅/Si₀.₉₃₇₅Ge₀.₀₆₂₅ on Si(001)", "substrate": "Si", "face": "001", "method": "VASP. Each layer is strained to the substrate's lattice and relaxed in r²SCAN+rVV10. Its band edges are HSE06's, plus the shift that spin–orbit coupling gives the valence edge in r²SCAN. A superlattice of the two, relaxed in r²SCAN, lines them up. An alloy's conduction edge is the centre of its lowest unfolded valley. Its valence edge comes from the centre of its cell's three top levels, split again by the standard three-band formula, with its parents' calculated splitting under this strain and the cell's own strength of spin–orbit coupling.", "check_against_measurements": {"summary": "Against 19 measured junctions on (001), the barrier for holes missed by 0.10 eV on average, which passed narrowly. Most were measured by only one laboratory each, 17 have pure silicon as one side, and only three differ in tin, by up to 10%. The four barriers for electrons all join silicon to alloys with at most 35% germanium, so those in germanium-rich or tin alloys are unchecked, as are junctions of germanium with its tin alloys, the (110) face and the gaps.", "properties": {"barrier for holes": {"bar": "met", "least_change_taken_as_resolved": "0.2 eV"}, "barrier for electrons": {"bar": "missed, with only four measured junctions against the six needed, though those were 0.05 eV off on average", "least_change_taken_as_resolved": "0.2 eV"}}}, "limits": "The atoms are at rest and the interfaces abrupt. Each layer is taken as coherent and uniform, whether or not it could be grown so. This method's gaps are mostly too small, by up to about 0.3 eV in cubic III–V compounds, 0.5 in cubic II–VI ones and 0.9 in ZnO, so it can close a narrow gap that is really open. Against the centre of the top levels in cells of 256 atoms, in r²SCAN without spin–orbit coupling, an alloy's valence edge was mostly within 0.04 eV, but up to 0.12 too low in alloys of very unlike anions, whose highest, partly localised level lay up to 0.18 above it. The small cell also mixes the valleys, so the conduction edge can lie 0.3 eV above the cell's lowest level, and is then uncertain by about 0.1.", "definition": "A barrier is the step in energy that a carrier meets in passing from the first layer into the second, as the mean of the superlattice's two interfaces. For electrons it is the second layer's conduction edge less the first's, and for holes the first layer's valence edge less the second's.", "barriers_eV": {"HSE06": {"electrons": -0.133, "holes": 0.357}, "HSE06 with spin–orbit coupling": {"electrons": -0.133, "holes": 0.39}}, "alignment_as_calculated": "of type II, with electrons in the second layer and holes in the first, whose edges lie 0.68 eV apart, though its smaller barrier is near enough to zero for the method's error to change the type", "first_layer": {"material": "Si0.5625Ge0.4375", "cell": "one special quasirandom structure of 32 atoms", "unstrained_a_by_Vegards_law_A": 5.527, "mean_strain_in_plane_percent": -1.72, "strain_along_growth_axis_percent": 0.99, "mean_tensile_stress_in_plane_GPa": -2.8, "mean_bond_lengths_A": {"Ge–Ge": 2.419, "Si–Ge": 2.378, "Si–Si": 2.341}, "band_gap_eV": {"HSE06": 0.871, "HSE06 with spin–orbit coupling": 0.816}, "HSE06_valleys_above_conduction_edge_eV": {"Δ": [0.0, 0.0, 0.23], "X": [0.14, 0.14, 0.33], "L": [0.69, 0.68, 0.69, 0.67], "Γ": [1.98]}, "splitting_of_top_two_valence_bands_from_its_parents_under_this_strain_eV": 0.082, "small_cells_own_highest_level_above_the_valence_edge_eV": 0.005, "structure_before_relaxing": {"cell_A": [[7.682, 0.0, 0.0], [0.0, 7.682, 0.0], [0.0, 0.0, 11.236]], "symbols": ["Si", "Si", "Ge", "Si", "Si", "Si", "Ge", "Si", "Ge", "Si", "Si", "Si", "Ge", "Ge", "Si", "Ge", "Si", "Si", "Si", "Si", "Si", "Ge", "Si", "Ge", "Ge", "Ge", "Si", "Ge", "Ge", "Ge", "Si", "Ge"], "positions_A": [[0.0, 0.0, 0.702], [1.92, 0.0, 2.107], [1.92, 1.92, 3.511], [0.0, 1.92, 4.916], [0.0, 0.0, 6.32], [1.92, 0.0, 7.724], [1.92, 1.92, 9.129], [0.0, 1.92, 10.533], [0.0, 3.841, 0.702], [1.92, 3.841, 2.107], [1.92, 5.762, 3.511], [0.0, 5.762, 4.916], [0.0, 3.841, 6.32], [1.92, 3.841, 7.724], [1.92, 5.762, 9.129], [0.0, 5.762, 10.533], [3.841, 0.0, 0.702], [5.762, 0.0, 2.107], [5.762, 1.92, 3.511], [3.841, 1.92, 4.916], [3.841, 0.0, 6.32], [5.762, 0.0, 7.724], [5.762, 1.92, 9.129], [3.841, 1.92, 10.533], [3.841, 3.841, 0.702], [5.762, 3.841, 2.107], [5.762, 5.762, 3.511], [3.841, 5.762, 4.916], [3.841, 3.841, 6.32], [5.762, 3.841, 7.724], [5.762, 5.762, 9.129], [3.841, 5.762, 10.533]]}, "structure_after_relaxing": {"cell_A": [[7.682, 0.0, 0.0], [0.0, 7.682, 0.0], [0.0, 0.0, 11.164]], "symbols": ["Si", "Si", "Ge", "Si", "Si", "Si", "Ge", "Si", "Ge", "Si", "Si", "Si", "Ge", "Ge", "Si", "Ge", "Si", "Si", "Si", "Si", "Si", "Ge", "Si", "Ge", "Ge", "Ge", "Si", "Ge", "Ge", "Ge", "Si", "Ge"], "positions_A": [[-0.007, 0.02, 0.723], [1.913, -0.016, 2.072], [1.921, 1.907, 3.488], [-0.015, 1.884, 4.88], [0.021, -0.007, 6.254], [1.914, -0.018, 7.632], [1.891, 1.875, 9.071], [-0.018, 1.884, 10.483], [0.02, 3.821, 0.695], [1.911, 3.859, 2.122], [1.892, 5.777, 3.461], [0.003, 5.798, 4.853], [-0.008, 3.847, 6.226], [1.913, 3.858, 7.686], [1.92, 5.804, 9.044], [0.003, 5.801, 10.453], [3.847, -0.008, 0.749], [5.768, 0.002, 2.098], [5.763, 1.876, 3.516], [3.857, 1.884, 4.88], [3.821, 0.02, 6.28], [5.769, 0.003, 7.658], [5.789, 1.903, 9.097], [3.859, 1.884, 10.485], [3.82, 3.85, 0.724], [5.769, 3.838, 2.155], [5.789, 5.804, 3.49], [3.838, 5.799, 4.852], [3.85, 3.819, 6.254], [5.771, 3.837, 7.715], [5.762, 5.778, 9.069], [3.838, 5.801, 10.454]]}}, "second_layer": {"material": "Si0.9375Ge0.0625", "cell": "one special quasirandom structure of 32 atoms", "unstrained_a_by_Vegards_law_A": 5.445, "mean_strain_in_plane_percent": -0.24, "strain_along_growth_axis_percent": 0.15, "mean_tensile_stress_in_plane_GPa": -0.4, "mean_bond_lengths_A": {"Si–Ge": 2.383, "Si–Si": 2.351}, "band_gap_eV": {"HSE06": 1.095, "HSE06 with spin–orbit coupling": 1.073}, "HSE06_valleys_above_conduction_edge_eV": {"Δ": [0.0, 0.0, 0.03], "X": [0.13, 0.11, 0.15], "L": [1.04, 1.04, 1.04, 1.04], "Γ": [2.16]}, "splitting_of_top_two_valence_bands_from_its_parents_under_this_strain_eV": 0.018, "small_cells_own_highest_level_above_the_valence_edge_eV": -0.0, "structure_before_relaxing": {"cell_A": [[7.682, 0.0, 0.0], [0.0, 7.682, 0.0], [0.0, 0.0, 10.914]], "symbols": ["Si", "Si", "Si", "Si", "Si", "Si", "Si", "Si", "Si", "Si", "Si", "Si", "Si", "Si", "Si", "Si", "Si", "Si", "Si", "Si", "Si", "Ge", "Si", "Si", "Si", "Si", "Si", "Si", "Si", "Si", "Si", "Ge"], "positions_A": [[0.0, 0.0, 0.682], [1.92, 0.0, 2.046], [1.92, 1.92, 3.411], [0.0, 1.92, 4.775], [0.0, 0.0, 6.139], [1.92, 0.0, 7.504], [1.92, 1.92, 8.868], [0.0, 1.92, 10.232], [0.0, 3.841, 0.682], [1.92, 3.841, 2.046], [1.92, 5.762, 3.411], [0.0, 5.762, 4.775], [0.0, 3.841, 6.139], [1.92, 3.841, 7.504], [1.92, 5.762, 8.868], [0.0, 5.762, 10.232], [3.841, 0.0, 0.682], [5.762, 0.0, 2.046], [5.762, 1.92, 3.411], [3.841, 1.92, 4.775], [3.841, 0.0, 6.139], [5.762, 0.0, 7.504], [5.762, 1.92, 8.868], [3.841, 1.92, 10.232], [3.841, 3.841, 0.682], [5.762, 3.841, 2.046], [5.762, 5.762, 3.411], [3.841, 5.762, 4.775], [3.841, 3.841, 6.139], [5.762, 3.841, 7.504], [5.762, 5.762, 8.868], [3.841, 5.762, 10.232]]}, "structure_after_relaxing": {"cell_A": [[7.682, 0.0, 0.0], [0.0, 7.682, 0.0], [0.0, 0.0, 10.907]], "symbols": ["Si", "Si", "Si", "Si", "Si", "Si", "Si", "Si", "Si", "Si", "Si", "Si", "Si", "Si", "Si", "Si", "Si", "Si", "Si", "Si", "Si", "Ge", "Si", "Si", "Si", "Si", "Si", "Si", "Si", "Si", "Si", "Ge"], "positions_A": [[-0.0, 0.001, 0.68], [1.917, 0.004, 2.049], [1.917, 1.924, 3.408], [0.003, 1.924, 4.767], [0.023, 0.004, 6.111], [1.917, 0.003, 7.493], [1.92, 1.921, 8.862], [0.003, 1.924, 10.229], [0.004, 3.84, 0.685], [1.917, 3.838, 2.049], [1.921, 5.758, 3.403], [0.003, 5.758, 4.766], [0.001, 3.837, 6.131], [1.917, 3.838, 7.494], [1.898, 5.761, 8.842], [0.004, 5.758, 10.229], [3.841, 0.023, 0.701], [5.765, 0.004, 2.05], [5.765, 1.92, 3.414], [3.837, 1.924, 4.768], [3.817, -0.0, 6.116], [5.765, 0.003, 7.493], [5.762, 1.943, 8.881], [3.838, 1.924, 10.23], [3.838, 3.818, 0.706], [5.765, 3.838, 2.05], [5.761, 5.762, 3.408], [3.837, 5.758, 4.767], [3.84, 3.841, 6.136], [5.765, 3.837, 7.495], [5.785, 5.738, 8.862], [3.838, 5.758, 10.23]]}}, "superlattice_before_relaxing": {"cell_A": [[7.682, 0.0, 0.0], [0.0, 7.682, 0.0], [0.0, 0.0, 33.105]], "symbols": ["Si", "Si", "Ge", "Si", "Si", "Si", "Ge", "Si", "Ge", "Si", "Si", "Si", "Ge", "Ge", "Si", "Ge", "Si", "Si", "Si", "Si", "Si", "Ge", "Si", "Ge", "Ge", "Ge", "Si", "Ge", "Ge", "Ge", "Si", "Ge", "Si", "Si", "Ge", "Si", "Ge", "Si", "Si", "Si", "Si", "Si", "Si", "Si", "Ge", "Ge", "Si", "Ge", "Si", "Si", "Si", "Si", "Si", "Si", "Si", "Si", "Si", "Si", "Si", "Si", "Si", "Si", "Si", "Si", "Si", "Si", "Si", "Si", "Si", "Ge", "Si", "Si", "Si", "Si", "Si", "Si", "Si", "Si", "Si", "Ge", "Si", "Si", "Si", "Si", "Si", "Si", "Si", "Si", "Si", "Si", "Si", "Si", "Si", "Si", "Si", "Si"], "positions_A": [[7.675, 0.02, 0.723], [1.913, 7.666, 2.072], [1.921, 1.907, 3.488], [7.667, 1.884, 4.88], [0.021, 7.675, 6.254], [1.914, 7.664, 7.632], [1.891, 1.875, 9.071], [7.664, 1.884, 10.483], [0.02, 3.821, 0.695], [1.911, 3.859, 2.122], [1.892, 5.777, 3.461], [0.003, 5.798, 4.853], [7.674, 3.847, 6.226], [1.913, 3.858, 7.686], [1.92, 5.804, 9.044], [0.003, 5.801, 10.453], [3.847, 7.674, 0.749], [5.768, 0.002, 2.098], [5.763, 1.876, 3.516], [3.857, 1.884, 4.88], [3.821, 0.02, 6.28], [5.769, 0.003, 7.658], [5.789, 1.903, 9.097], [3.859, 1.884, 10.485], [3.82, 3.85, 0.724], [5.769, 3.838, 2.155], [5.789, 5.804, 3.49], [3.838, 5.799, 4.852], [3.85, 3.819, 6.254], [5.771, 3.837, 7.715], [5.762, 5.778, 9.069], [3.838, 5.801, 10.454], [7.675, 0.02, 11.886], [1.913, 7.666, 13.236], [1.921, 1.907, 14.652], [7.667, 1.884, 16.043], [0.02, 3.821, 11.859], [1.911, 3.859, 13.285], [1.892, 5.777, 14.625], [0.003, 5.798, 16.017], [3.847, 7.674, 11.912], [5.768, 0.002, 13.262], [5.763, 1.876, 14.68], [3.857, 1.884, 16.044], [3.82, 3.85, 11.888], [5.769, 3.838, 13.318], [5.789, 5.804, 14.653], [3.838, 5.799, 16.016], [7.682, 0.001, 17.426], [1.917, 0.004, 18.794], [1.917, 1.924, 20.154], [0.003, 1.924, 21.513], [0.023, 0.004, 22.856], [1.917, 0.003, 24.239], [1.92, 1.921, 25.607], [0.003, 1.924, 26.975], [0.004, 3.84, 17.431], [1.917, 3.838, 18.795], [1.921, 5.758, 20.148], [0.003, 5.758, 21.512], [0.001, 3.837, 22.877], [1.917, 3.838, 24.24], [1.898, 5.761, 25.588], [0.004, 5.758, 26.974], [3.841, 0.023, 17.446], [5.765, 0.004, 18.795], [5.765, 1.92, 20.159], [3.837, 1.924, 21.513], [3.817, 7.682, 22.862], [5.765, 0.003, 24.239], [5.762, 1.943, 25.627], [3.838, 1.924, 26.976], [3.838, 3.818, 17.451], [5.765, 3.838, 18.796], [5.761, 5.762, 20.154], [3.837, 5.758, 21.512], [3.84, 3.841, 22.882], [5.765, 3.837, 24.24], [5.785, 5.738, 25.607], [3.838, 5.758, 26.976], [7.682, 0.001, 28.333], [1.917, 0.004, 29.701], [1.917, 1.924, 31.06], [0.003, 1.924, 32.42], [0.004, 3.84, 28.338], [1.917, 3.838, 29.701], [1.921, 5.758, 31.055], [0.003, 5.758, 32.419], [3.841, 0.023, 28.353], [5.765, 0.004, 29.702], [5.765, 1.92, 31.066], [3.837, 1.924, 32.42], [3.838, 3.818, 28.358], [5.765, 3.838, 29.702], [5.761, 5.762, 31.06], [3.837, 5.758, 32.419]]}, "superlattice_after_relaxing": {"cell_A": [[7.682, 0.0, 0.0], [0.0, 7.682, 0.0], [0.0, 0.0, 33.105]], "symbols": ["Si", "Si", "Ge", "Si", "Si", "Si", "Ge", "Si", "Ge", "Si", "Si", "Si", "Ge", "Ge", "Si", "Ge", "Si", "Si", "Si", "Si", "Si", "Ge", "Si", "Ge", "Ge", "Ge", "Si", "Ge", "Ge", "Ge", "Si", "Ge", "Si", "Si", "Ge", "Si", "Ge", "Si", "Si", "Si", "Si", "Si", "Si", "Si", "Ge", "Ge", "Si", "Ge", "Si", "Si", "Si", "Si", "Si", "Si", "Si", "Si", "Si", "Si", "Si", "Si", "Si", "Si", "Si", "Si", "Si", "Si", "Si", "Si", "Si", "Ge", "Si", "Si", "Si", "Si", "Si", "Si", "Si", "Si", "Si", "Ge", "Si", "Si", "Si", "Si", "Si", "Si", "Si", "Si", "Si", "Si", "Si", "Si", "Si", "Si", "Si", "Si"], "positions_A": [[7.678, -0.001, 0.701], [1.918, 7.66, 2.054], [1.921, 1.904, 3.472], [7.667, 1.882, 4.869], [0.02, 7.674, 6.248], [1.912, 7.664, 7.63], [1.889, 1.872, 9.076], [7.664, 1.881, 10.494], [0.019, 3.841, 0.693], [1.917, 3.862, 2.112], [1.898, 5.778, 3.454], [0.002, 5.8, 4.84], [7.672, 3.848, 6.219], [1.912, 3.858, 7.685], [1.919, 5.807, 9.047], [0.004, 5.806, 10.463], [3.845, 7.678, 0.705], [5.764, 0.004, 2.075], [5.762, 1.87, 3.505], [3.857, 1.881, 4.871], [3.821, 0.022, 6.278], [5.769, 0.004, 7.658], [5.789, 1.901, 9.104], [3.858, 1.88, 10.495], [3.822, 3.845, 0.698], [5.764, 3.835, 2.148], [5.784, 5.808, 3.475], [3.839, 5.802, 4.85], [3.851, 3.817, 6.251], [5.771, 3.837, 7.719], [5.762, 5.781, 9.076], [3.836, 5.806, 10.463], [7.674, 0.021, 11.907], [1.911, 7.668, 13.263], [1.92, 1.914, 14.678], [7.66, 1.911, 16.07], [0.022, 3.821, 11.866], [1.909, 3.859, 13.298], [1.889, 5.772, 14.646], [0.004, 5.772, 16.05], [3.847, 7.674, 11.935], [5.769, 0.002, 13.291], [5.762, 1.888, 14.696], [3.863, 1.912, 16.07], [3.816, 3.852, 11.896], [5.77, 3.84, 13.323], [5.792, 5.794, 14.676], [3.836, 5.772, 16.038], [7.684, -0.003, 17.431], [1.918, 0.003, 18.796], [1.919, 1.931, 20.142], [0.004, 1.927, 21.502], [0.026, 0.005, 22.848], [1.917, 0.004, 24.235], [1.92, 1.923, 25.605], [0.005, 1.927, 26.975], [-0.006, 3.845, 17.408], [1.918, 3.838, 18.767], [1.921, 5.752, 20.138], [0.006, 5.755, 21.506], [0.001, 3.837, 22.872], [1.917, 3.837, 24.235], [1.897, 5.759, 25.584], [0.005, 5.754, 26.975], [3.839, 0.018, 17.447], [5.764, -0.003, 18.794], [5.764, 1.922, 20.148], [3.838, 1.927, 21.505], [3.816, 7.683, 22.854], [5.765, 0.003, 24.235], [5.762, 1.946, 25.626], [3.837, 1.927, 26.976], [3.847, 3.825, 17.424], [5.764, 3.845, 18.786], [5.761, 5.76, 20.155], [3.835, 5.755, 21.508], [3.841, 3.84, 22.878], [5.766, 3.837, 24.235], [5.786, 5.735, 25.605], [3.838, 5.754, 26.976], [7.681, 0.001, 28.326], [1.917, 0.003, 29.69], [1.917, 1.905, 31.069], [0.003, 1.892, 32.427], [0.007, 3.839, 28.348], [1.917, 3.837, 29.725], [1.921, 5.776, 31.064], [-0.004, 5.789, 32.418], [3.843, 0.024, 28.347], [5.766, 0.006, 29.695], [5.765, 1.913, 31.073], [3.838, 1.892, 32.427], [3.835, 3.816, 28.369], [5.766, 3.835, 29.711], [5.762, 5.769, 31.056], [3.845, 5.789, 32.418]]}, "run_times": ["r²SCAN+rVV10 relaxation of a strained layer in VASP, 2 runs (32 atoms): 777 to 798 s each on 16 vCPUs (AMD EPYC).", "r²SCAN and HSE06 levels of a strained layer in VASP, 2 runs (32 atoms): 437 to 1,231 s each on 16 vCPUs (AMD EPYC).", "r²SCAN levels of a strained layer, without and with spin–orbit coupling, in VASP, 2 runs (32 atoms): 232 to 1,069 s each on 16 vCPUs (AMD EPYC).", "r²SCAN relaxation of the superlattice in VASP (96 atoms): 464 s on 60 vCPUs (Intel Xeon)."]}